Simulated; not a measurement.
{"formula": "Cs3RbCu2F9", "space_group": "P-3m1", "property": "band gap", "method": {"name": "HSE06, without phonons or spin–orbit coupling", "program": "dft", "known_error": "In our tests on 44 magnetic insulators of 3d metals, HSE06 missed the measured gap, mostly an edge of absorption, by 0.7 eV on average, and was usually too wide."}, "notes": ["Whether the gap is direct is judged in the zone of the magnetic cell, which is twice as large as the crystal's primitive cell and folds its bands.", "HSE06 can hold up moments and open a false gap in a compound of more than divalent copper that is really a metal.", "The remaining notes are on the crystal's structure and ground state.", "r²SCAN can choose the wrong magnetic order, or give one to a crystal that really has none."], "caution": "The crystal's structure or ground state is in some doubt; see the notes after the results.", "values": {"band_gap_eV": 0.87, "gap_type": "indirect", "least_direct_gap_eV": 0.9}, "structure": {"cell": {"a": 6.173, "c": 7.857}, "sites": [["Cs", "1a", 0, 0, 0], ["Cs", "2d", "1/3", "2/3", 0.3322], ["Rb", "1b", 0, 0, 0.5], ["Cu", "2d", "1/3", "2/3", 0.8599], ["F", "3e", 0.5, 0, 0], ["F", "6i", 0.1889, 0.8111, 0.7174]], "relaxed_in": "r²SCAN", "starting_structure": "a calculated one from the Alexandria database"}, "ground_state": {"method": "r²SCAN", "program": "dft", "energy_above_hull_meV_per_atom": 47, "band_gap_eV": 0.51, "magnetic_order": "antiferromagnetic"}, "notes_on_the_results": {"notes": ["The remaining notes are on the crystal's structure and ground state.", "In its magnetic order, a distortion strains the crystal by up to 2.2% and shifts atoms by up to 0.06 Å, which is averaged out in the structure that is given."]}, "run_times": {"this_property": ["HSE06 single point with band energies (30 atoms, 24 k-points, bands at 4 k-points, spin-polarised): 2.0 min on 32 vCPUs (Intel Xeon).", "PBEsol+U single point (30 atoms, 9 k-points, spin-polarised): 16 s on 4 vCPUs (Intel Xeon).", "HSE06 single point (30 atoms, 24 k-points, spin-polarised): 63 s on 32 vCPUs (Intel Xeon).", "Together these used 99 vCPU-minutes."]}}